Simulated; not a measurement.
{"formula": "PdBr2", "space_group": "C2/c", "property": "Seebeck coefficient against doping and temperature", "of": {"carriers": "electrons"}, "method": {"name": "Boltzmann equation at a constant relaxation time, on r²SCAN's bands with spin–orbit coupling and without rVV10", "program": "The DFT code and BoltzTraP2 26.3.1", "known_error": "In our tests on 18 doped crystals with gaps under 1 eV in r²SCAN, it missed 76 measured coefficients by 24 μV/K in the median, and nine in ten by under 100."}, "notes": ["BoltzTraP2 interpolated the bands from 507 k-points that symmetry leaves distinct, and misses further points near the edges by about 1 meV.", "Each mass is that of one parabolic band with as many electrons and the same conductivity or Seebeck coefficient. Those are of the electrons alone, and count the undoped crystal's own among them.", "The values without an axis are for grains of all orientations side by side. In so low a symmetry the axes are the conductivity's principal ones, which are found anew at each doping and temperature.", "While one sign of carrier conducts, the coefficient depends on how the relaxation time changes with energy, and not on its length. The second set of values has scattering in proportion to the density of states, which in doped crystals missed measurements by more, nearly always falling short, and sometimes had the wrong sign.", "Doping only moves the Fermi level in the static crystal's bands, which is crude at 10²¹ per cm³. Phonon drag and polarons are left out, and whether the crystal can be so doped or so heated isn't calculated.", "The remaining notes are on the crystal's structure and ground state.", "A real form can lie above another if it is made at high pressure or temperature. DFT can also misrank two forms, as r²SCAN puts rutile above anatase, and hcp Co above bcc."], "caution": "Some of these results are doubtful; see the notes after them.", "structure": {"cell": {"a": 12.847, "b": 3.917, "c": 6.519, "beta": 101.44}, "sites": [["Pd", "4a", 0, 0, 0], ["Br", "8f", 0.1327, 0.1881, 0.3019]], "relaxed_in": "r²SCAN+rVV10", "starting_structure": "a calculated one from the Materials Project"}, "values": {"net_doping_per_cm3": [1e+18, 1e+19, 1e+20, 1e+21], "seebeck_coefficient_microvolt_per_K": {"300 K": [-539, -342, -163, -58], "600 K": [-638, -450, -260, -109], "900 K": [-388, -472, -320, -148]}, "seebeck_coefficient_with_scattering_by_density_of_states_microvolt_per_K": {"300 K": [-480, -284, -109, -20], "600 K": [-570, -378, -189, -43], "900 K": [-413, -412, -242, -73]}, "seebeck_coefficient_by_axis_microvolt_per_K": {"best conducting": {"300 K": [-538, -342, -162, -60], "600 K": [-642, -450, -260, -112], "900 K": [-463, -488, -322, -152]}, "second": {"300 K": [-541, -345, -165, -57], "600 K": [-641, -451, -260, -104], "900 K": [-454, -480, -316, -139]}, "third": {"300 K": [-536, -339, -160, -53], "600 K": [-579, -442, -252, -106], "900 K": [120, -307, -313, -148]}}, "conductivity_over_relaxation_time_1e18_per_ohm_m_s": {"300 K": [0.039, 0.39, 3.6, 30], "600 K": [0.034, 0.33, 3.2, 27], "900 K": [0.14, 0.33, 2.8, 24]}, "conductivity_over_relaxation_time_by_axis_1e18_per_ohm_m_s": {"best conducting": {"300 K": [0.071, 0.71, 6.5, 54], "600 K": [0.061, 0.6, 5.8, 50], "900 K": [0.24, 0.58, 5.1, 44]}, "second": {"300 K": [0.039, 0.39, 3.6, 31], "600 K": [0.034, 0.34, 3.3, 28], "900 K": [0.13, 0.33, 2.8, 24]}, "third": {"300 K": [0.008, 0.079, 0.73, 5.4], "600 K": [0.0069, 0.065, 0.63, 5.0], "900 K": [0.052, 0.072, 0.53, 4.4]}}, "undoped_seebeck_coefficient_microvolt_per_K": {"600 K": -418, "900 K": -350}, "undoped_seebeck_coefficient_with_scattering_by_density_of_states_microvolt_per_K": {"600 K": -515, "900 K": -398}, "undoped_seebeck_coefficient_by_axis_microvolt_per_K": {"best conducting": {"600 K": -589, "900 K": -438}, "second": {"600 K": -535, "900 K": -432}, "third": {"600 K": 359, "900 K": 190}}, "undoped_conductivity_over_relaxation_time_1e18_per_ohm_m_s": {"600 K": 0.0056, "900 K": 0.13}, "undoped_conductivity_over_relaxation_time_by_axis_1e18_per_ohm_m_s": {"best conducting": {"600 K": 0.0089, "900 K": 0.22}, "second": {"600 K": 0.0052, "900 K": 0.12}, "third": {"600 K": 0.0028, "900 K": 0.054}}, "undoped_carriers_of_each_sign_per_cm3": {"600 K": 1.3e+17, "900 K": 3.7e+18}, "fermi_level_above_the_conduction_band_bottom_eV": {"300 K": [-0.1, -0.04, 0.04, 0.2], "600 K": [-0.26, -0.14, -0.01, 0.18], "900 K": [-0.34, -0.26, -0.08, 0.14]}, "conductivity_mass_in_electron_masses": {"300 K": [0.72, 0.72, 0.77, 0.94], "600 K": [0.84, 0.84, 0.87, 1.0], "900 K": [0.99, 0.99, 1.0, 1.2]}, "seebeck_mass_in_electron_masses": {"300 K": [1.4, 1.4, 1.5, 2.0], "600 K": [1.6, 1.7, 1.7, 2.0], "900 K": [1.8, 1.8, 1.9, 2.0]}, "highest_power_factor_over_relaxation_time_1e10_W_per_m_K2_s": {"300 K": 11, "600 K": 33, "900 K": 52}, "doping_at_that_power_factor_per_cm3": {"300 K": 5e+20, "600 K": 8e+20, "900 K": 9e+20}, "seebeck_coefficient_at_that_power_factor_microvolt_per_K": {"300 K": -83, "600 K": -123, "900 K": -155}, "with_a_coefficient_of_at_least_100_microvolt_per_K": {"highest_power_factor_over_relaxation_time_1e10_W_per_m_K2_s": {"300 K": 10}, "doping_at_that_power_factor_per_cm3": {"300 K": 3e+20}, "seebeck_coefficient_at_that_power_factor_microvolt_per_K": {"300 K": -100}}, "gap_of_these_bands_eV": 0.77}, "ground_state": {"method": "r²SCAN+rVV10", "program": "dft", "energy_above_hull_meV_per_atom": 21, "magnetic_order": "none"}, "notes_on_the_results": {"notes": ["The undoped crystal's own electrons and holes change the coefficient by 10 μV/K or more up to 10¹⁹ per cm³ at 900 K, and the second set's often at heavier doping and lower temperature too. Those values hang on the gap, and on giving electrons and holes the same relaxation time. r²SCAN usually makes a gap too narrow. HSE06 gives these bands a gap of 1.84 eV.", "The bands have a gap of 0.77 eV, against a gap of 0.77 eV without spin–orbit coupling.", "Within 0.3 eV of their bottom, the conduction bands have minima at a point near k = (0.83, 0, −0.52) (2 valleys). Here k is in the reciprocal axes of the conventional cell. Valleys with a barrier of under 15 meV between them count as one.", "The undoped values hang on the gap, and the coefficient above all on the assumption that electrons and holes have the same relaxation time. At 300 K the gap is too wide for the sums to give them.", "The highest power factor is sought among the dopings of 10¹⁷ to 10²¹ per cm³ that give the coefficient the carriers' own sign, and leave the Fermi level within 0.5 eV of the gap. At 300 K its coefficient is under 100 μV/K in size, so the carriers' own conduction of heat would leave a poor thermoelectric.", "The remaining notes are on the crystal's structure and ground state.", "The crystal lies 21 meV per atom above another structure of this formula, one built by analogy with a form of PdI₂, in space group P2_1/c.", "In our tests on compounds of Rh, Ir, Pd, Pt or Au with oxygen or a halogen, so narrow a gap in r²SCAN+rVV10 was typically 45 to 65% narrower than HSE06's, which may itself be too wide."]}, "run_times": {"this_property": ["r²SCAN single point, 2 runs (6 atoms): 7 s (72 k-points) and 9 s (240 k-points) on 4 vCPUs (AMD EPYC).", "r²SCAN single point with band energies (6 atoms, 128 k-points, bands at 226 k-points): 8 s on 16 vCPUs (AMD EPYC).", "r²SCAN single point with band energies, 2 runs (6 atoms, 128 k-points): 7 s (bands at 15 k-points) and 9 s (bands at 40 k-points) on 4 vCPUs (AMD EPYC).", "r²SCAN+SOC single point with band energies, 4 runs (6 atoms, 128 k-points): from 10 s (bands at 69 k-points) to 33 s (bands at 239 k-points) on 16 vCPUs (Intel Xeon), summing to 83 s.", "BoltzTraP2, band interpolation and Boltzmann transport (6 atoms, 8 bands, 507 irreducible k-points): 41 s on 4 vCPUs (AMD EPYC).", "BoltzTraP2, band interpolation and search for valleys (6 atoms, 8 bands, 507 irreducible k-points): 25 s on 4 vCPUs (AMD EPYC).", "Together these used 31 vCPU-minutes."]}}